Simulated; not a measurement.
{"formula": "Na2HgOBr2", "space_group": "Cmcm", "property": "effective masses", "method": {"name": "r²SCAN+rVV10 without spin–orbit coupling or phonons, as the bare bands' conductivity masses, averaged over each edge's carriers at 300 K", "program": "The DFT code and BoltzTraP2 26.3.1", "known_error": "We have no test on bands as narrow as its holes', whose masses depend strongly on the functional, and whose real carriers often hop as small polarons, while in our tests the electrons' masses of 12 semiconductors were 8% off HSE06's."}, "notes": ["A carrier's mass is the harmonic mean over directions.", "The distance to the next band is the least at one k-point, among the states within 0.1 eV of the edge.", "Spin–orbit coupling on its heavy atoms can change the masses markedly.", "Coordinates of k are in the reciprocal axes of the conventional cell.", "The remaining notes are on the crystal's structure and ground state.", "The gap in r²SCAN+rVV10 is typically 20 to 30% too narrow, by our tests.", "With spin–orbit coupling a gap in r²SCAN+rVV10 is usually too narrow, so it needn't be nearer the real one than the gap without."], "values": {"electron_mass_mₑ": 0.57, "electron_masses_by_direction_mₑ": {"along c": 0.46, "along b": 0.6, "along a": 0.72}, "electron_density_of_states_mass_mₑ": 0.57, "effective_density_of_conduction_states_at_300_K_per_cm3": 1.1e+19, "conduction_bottom_at": "Γ", "distance_to_the_next_conduction_band_eV": 2.43, "hole_mass_mₑ": 4.9, "hole_masses_by_direction_mₑ": {"along a": 4.7, "along c": 5.0, "along b": 5.2}, "hole_density_of_states_mass_mₑ": 12, "effective_density_of_valence_states_at_300_K_per_cm3": 1e+21, "valence_top_at": "near k = (0, 0.2, 0.2)", "distance_to_the_next_valence_band_eV": 0.0}, "structure": {"cell": {"a": 13.697, "b": 7.239, "c": 6.237}, "sites": [["Na", "8g", 0.1475, 0.326, 0.25], ["Hg", "4a", 0, 0, 0], ["O", "4c", 0, 0.1771, 0.25], ["Br", "8g", 0.1523, 0.7176, 0.25]], "relaxed_in": "r²SCAN+rVV10", "starting_structure": "a calculated one from the Alexandria database"}, "ground_state": {"method": "r²SCAN+rVV10", "program": "dft", "energy_above_hull_meV_per_atom": 60, "magnetic_order": "none"}, "run_times": {"this_property": ["r²SCAN+rVV10 single point with band energies, 5 runs (12 atoms, 36 k-points): from 9 s (bands at 42 k-points) to 19 s (bands at 320 k-points) on 16 vCPUs, summing to 63 s.", "r²SCAN+rVV10 single point with band energies, 2 runs (12 atoms, 36 k-points): 13 s (bands at 1 k-point) and 14 s (bands at 22 k-points) on 4 vCPUs (Intel Xeon).", "BoltzTraP2, band interpolation and Boltzmann transport (12 atoms, 7 bands, 543 irreducible k-points): 21 s on 4 vCPUs (AMD EPYC).", "Together these used 20 vCPU-minutes."]}}